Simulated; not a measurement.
{"formula": "ZrCoIn", "space_group": "P-62m", "property": "relaxed structure and formation energy", "method": {"name": "r²SCAN", "program": "dft", "known_error": "On magnetic metals in our tests, it missed measured formation enthalpies by 0.08 eV per atom and volumes by 2% on average. Its competing phases and elements may have used any of our builds. Put on one zero, their energies agreed within 0.13 meV per atom in nine of ten, but about one magnetic run in fifty ended in another state."}, "notes": ["A learned potential took the relaxation's first steps, and DFT finished it. No distortion of lower symmetry was looked for, except any that an order of spins or orbitals brings, so the crystal may be unstable against one.", "The hull is built from a list of measured and predicted phases of these elements, in the same method. Most of those were relaxed by a learned potential and then loosely by DFT, which in a few left the potential's cell as it was.", "In our tests the cohesive energies of 22 transition metals missed by 0.4 eV per atom on average, and a compound carries its elements' errors in proportion.", "The states at the Fermi level are averaged over about 0.1 eV.", "A label such as Co1 counts that element's sites, in the structure's order.", "The formation energy is relative to ω-Zr (lower in r²SCAN than its usual form), ferromagnetic fcc Co (lower in r²SCAN than its usual form) and tetragonal In.", "r²SCAN puts the magnetic metals Cr, Fe and Co too low in energy beside many of their compounds, so one that has been made can seem unstable, most of all where that element is among its competing phases. In our tests, the formation energies of CoSb, Co₂P, Zr₂Co, HfCo₂, FeGe, FeSi and Cr₃Si lay about 0.1 to 0.2 eV per atom above measured ones, but those of Pt's alloys with Cr or Fe (CrPt₃, FePt, FePt₃ and Fe₃Pt) lay about as far below.", "r²SCAN can give a metal moments that are too large, or that the real one lacks, and can choose the wrong order."], "caution": "Some of these results are doubtful; see the notes after them.", "structure": {"cell": {"a": 7.387, "c": 3.376}, "sites": [["Zr", "3f", 0.3991, 0, 0], ["Co", "1a", 0, 0, 0], ["Co", "2d", "1/3", "2/3", 0.5], ["In", "3g", 0.7327, 0, 0.5]], "relaxed_in": "r²SCAN", "before_relaxation": {"source": "a calculated one from the Alexandria database", "space_group": "P-62m", "cell": {"a": 7.396, "c": 3.379}, "sites": [["Zr", "3f", 0.3994, 0, 0], ["Co", "1a", 0, 0, 0], ["Co", "2d", "1/3", "2/3", 0.5], ["In", "3g", 0.7316, 0, 0.5]]}}, "values": {"formation_energy_eV_per_atom": -0.304, "energy_above_hull_meV_per_atom": 60, "cohesive_energy_eV_per_atom": 4.58, "band_gap_eV": 0.0, "states_at_fermi_level_per_eV_per_atom": 0.67, "unenhanced_sommerfeld_coefficient_mJ_per_K2_per_mol_of_atoms": 1.58, "density_g_per_cm3": 8.27, "volume_Å3_per_atom": 17.73, "magnetic_order": "ferrimagnetic", "kind_of_order_is_decided_in_this_method": false, "net_moment_μB_per_formula_unit": 0.35, "dimensions_of_bonding": 3, "is_polar": false, "nearest_neighbours_Å": {"Co–In": 2.6, "Zr–Co": 2.82}, "neighbours": {"Zr": "5 Co (4 at 2.82 and 1 at 2.95 Å), 6 In (2 at 2.99 and 4 at 3.10 Å) and 2 Zr at 3.38 Å", "Co1": "6 In at 2.60 Å and 3 Zr at 2.95 Å", "Co2": "3 In at 2.74 Å, 6 Zr at 2.82 Å and 2 Co at 3.38 Å", "In": "4 Co (2 at 2.60 and 2 at 2.74 Å) and 6 Zr (2 at 2.99 and 4 at 3.10 Å)"}, "shortest_distances_of_other_pairs_Å": {"In–In": 3.38}, "lowest_mixture_of_other_formulas": [{"formula": "Zr3Co2In3", "space_group": "P-62m", "share_of_atoms": 0.667, "formation_energy_eV_per_atom": -0.395, "structure_is_from": "Alexandria"}, {"formula": "Co2ZrIn", "space_group": "Fm-3m", "share_of_atoms": 0.333, "formation_energy_eV_per_atom": -0.304, "structure_is_from": "the Materials Project"}], "energy_above_that_mixture_meV_per_atom": 60}, "notes_on_the_results": {"notes": ["Another structure of this formula, one from Alexandria in space group Pmma, lies 10 meV per atom below the crystal. That structure has a formation energy of −0.314 eV per atom and 17.9 Å³ per atom, and is listed with 18 atoms in its primitive cell. On its own mesh of k-points, that structure's gap is zero in r²SCAN.", "The relaxed crystal is itself among the listed phases, one built by analogy with a form of ZrCoGa.", "The magnetic order is undecided, since most of the net moment is that of Co spins, alone or in chains or layers, on which the other spins' couplings largely cancel, and no order was obtained that differs only in that these alternate."]}, "run_times": {"relaxation_and_ground_state": ["The learned potential PET-OMat, first guess at the structure, which DFT may not use (9 atoms): 9 s on 4 vCPUs (Intel Xeon).", "r²SCAN single point, 10 runs (9 atoms): from 11 s (275 k-points, light settings) to 48 s (735 k-points, spin-polarised) on 4 vCPUs (AMD EPYC), summing to 3.5 min.", "r²SCAN single point, 7 runs (spin-polarised): from 13 s (18 atoms, 150 k-points, light settings) to 31 s (18 atoms, 216 k-points, light settings) on 16 vCPUs (AMD EPYC), summing to 2.3 min.", "r²SCAN relaxation, 3 runs (spin-polarised, 5 steps): from 13 s (9 atoms, 275 k-points) to 35 s (18 atoms, 150 k-points) on 16 vCPUs (AMD EPYC), summing to 65 s.", "r²SCAN single point with band energies (9 atoms, 735 k-points, bands at 176 k-points, spin-polarised): 25 s on 16 vCPUs (AMD EPYC).", "Together these used 76 vCPU-minutes."]}}